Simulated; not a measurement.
{"formula": "SiTe", "space_group": "Cmc2_1", "property": "one free layer's structure and bands, and the energy to peel it off the crystal", "method": {"name": "r²SCAN+rVV10, with HSE06 for the gap that is marked so", "program": "dft", "known_error": "In our tests its exfoliation energies lay within the wide scatter of measurements for three crystals and 35% under the one measurement for a fourth, the gaps of 11 monolayers were on average a fifth narrower than tunnelling spectra give on a substrate (which itself narrows them), and the ionisation energies of three dichalcogenides were within 0.15 eV of the usual values on a substrate, so that with the narrow gaps their affinities came out 0.4 to 0.6 eV too large, while wide-gap BN's ionisation energy was 1.5 eV too small. Those tests were all without HSE06."}, "notes": ["X lies along the layer's a, and Y along its b.", "The layer's other figures leave out spin–orbit coupling.", "The shortest contact between the crystal's layers is Te–Te.", "The layer was relaxed with about 14 Å of vacuum between its images, keeping its symmetry, and wasn't tested for distortions or unstable vibrations. Its cell is converged to about 0.3% by its stress, with any steps made between relaxations in fixed cells.", "The space group and the ground state are the bulk crystal's, as are the sizes of the errors in the later notes, though their warnings about the method hold for the layer too.", "The remaining notes are on the crystal's structure and ground state.", "Without spin–orbit coupling, a narrow gap in r²SCAN+rVV10 of a compound of Sb, Te, Hg or Tl can be too wide as well as too narrow."], "caution": "Some of these results are doubtful; see the notes after them.", "structure": {"free_layer": {"layer_group_in_its_standard_setting": "pm2_1b", "cell": {"a": 3.814, "b": 4.068, "gamma": 90.0}, "columns": ["element", "x", "y", "height_Å"], "atoms": [["Si", 0.0, 0.2, -0.609], ["Si", 0.0, 0.7, 0.609], ["Te", 0.5, 0.3, -2.214], ["Te", 0.5, 0.8, 2.214]], "relaxed_in": "r²SCAN+rVV10"}, "bulk_crystal": {"cell": {"a": 3.839, "b": 14.692, "c": 4.066}, "sites": [["Si", "4a", 0, 0.0414, 0], ["Te", "4a", 0, 0.3496, 0.3936]], "relaxed_in": "r²SCAN+rVV10", "starting_structure": "a calculated one from the Alexandria database"}}, "values": {"exfoliation_energy_meV_per_Å2": 19.1, "exfoliation_energy_meV_per_atom": 74, "layer_band_gap_eV": 0.74, "layer_gap_is_direct": true, "layer_valence_top_at": "X", "layer_conduction_bottom_at": "X", "layer_band_gap_hse06_eV": 1.12, "layer_band_gap_with_spin_orbit_eV": 0.74, "layer_ionisation_energy_eV": 4.64, "layer_electron_affinity_eV": 3.9, "layer_magnetic_order": "none", "layer_thickness_between_outermost_nuclei_Å": 4.43, "layer_strain_when_freed_percent": {"least": -0.7, "greatest": 0.1}, "layer_spacing_in_the_crystal_Å": 7.35, "shortest_contact_between_layers_Å": 4.05}, "ground_state": {"method": "r²SCAN+rVV10", "program": "dft", "energy_above_hull_meV_per_atom": 58, "magnetic_order": "none"}, "notes_on_the_results": {"notes": ["Where the edges lie is less sure than the gap, since other valleys may come close.", "In HSE06, by the DFT code, at the same positions and without spin–orbit coupling, the layer's gap is 1.12 eV, direct or nearly so. The crystal's gap in HSE06 is 0.99 eV.", "In the DFT code's r²SCAN+rVV10, the layer's gap is 0.74 eV with spin–orbit coupling and 0.74 eV without."]}, "run_times": {"this_property": ["r²SCAN+rVV10 single point, 6 runs (4 atoms): from 9 s (64 k-points, cell with vacuum) to 24 s (320 k-points) on 4 vCPUs, summing to 1.7 min.", "r²SCAN+rVV10 relaxation in a fixed cell, 4 runs (4 atoms, 64 k-points, cell with vacuum): from 30 s to 61 s (both of those: 5 steps) on 4 vCPUs, summing to 3.1 min.", "r²SCAN+rVV10 single point with band energies, 4 runs (4 atoms, 64 k-points, cell with vacuum): from 10 s to 49 s (both of those: bands at 17 k-points) on 4 vCPUs, summing to 1.9 min.", "HSE06 single point with band energies, 2 runs (4 atoms): 59 s (189 k-points, bands at 7 k-points) and 96 s (50 k-points, bands at 6 k-points) on 16 vCPUs.", "r²SCAN+rVV10+SOC single point with band energies (4 atoms, 40 k-points, bands at 11 k-points, cell with vacuum): 73 s on 4 vCPUs (Intel Xeon).", "Together these used 73 vCPU-minutes."]}}